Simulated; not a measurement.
{"material": "amorphous SiO₂/largely crystalline HfO₂ with an oxide layer of 75% Ba and 25% Cs", "family": "dipole layers between amorphous silica and largely crystalline hafnia", "design": {"dopant": "Ba", "codopant": "Cs", "share": 25}, "added_cations_1e14_per_cm2": {"Ba": 5.44, "Cs": 1.81}, "method": "Learned potentials made this structure. NEP89 quenched the two films, and PET-MAD relaxed them, and then, with every mass set to 25 u, melted the middle of the stack at 5000 K, held it at 3200 K for 4.5 ps, cooled it to 1400 K in 9 ps and then to 100 K, and relaxed it. r²SCAN at 500 eV (PAW, Γ point, dipole correction) then relaxed it for up to 12 steps, towards 0.12 eV/Å. Atoms tagged 0 stayed where the potentials put them, and those tagged 2 moved as one body. The undoped stacks' and crystalline oxides' values were calculated beforehand in the DFT code, with the same PAW files. A threshold shift is the vacuum step of a blank, which is the same stack with a layer of HfO₂, less this stack's.", "check_against_measurements": "This method missed its check: for six elements, differences between mean shifts were 0.32 V off, where 0.25 was allowed and predicting no change gives 0.44. That supports a large change's direction, and not its size. The other quantities are unchecked. No measured shift was compared for Ba. No measured shift was compared for Cs.", "limits": "There is no silicon channel, gate metal or fixed charge, and the layer was put at the interface by hand. The potentials have no explicit long-range electrostatics. PET-MAD's energies favour large dipoles more than r²SCAN's do, so it probably exaggerates differences between layers. The slab's free faces can set its gap. The melt's height is fixed by an assumed volume for each oxide, which the added thickness mostly repeats.", "note": "This is one small glass. Its step scatters from glass to glass by 0.6 to 1.2 V, depending on the layer, so only the mean of many is a prediction. A state's shares are as the DFT code divides it among the atoms, and another division would give other shares.", "zero_of_the_shifts": "The blank only adds HfO₂ to HfO₂, which should shift nothing, yet its vacuum step lies 0.26 ± 0.05 V from that of the stack with no layer, for an unknown cause. So the zero of these shifts is unsure by about that much, and those from the blank were mostly more negative than the measured ones.", "threshold_shift_of_all_cells_V": {"mean": -1.542, "standard_error": 0.089, "cells": 127, "mean_from_the_stack_with_no_layer": -1.273}, "r2SCAN": {"vacuum_step_hafnia_less_silica_eV": -0.415, "slab_gap_eV": 3.25, "highest_filled_state_shares": {"O": 0.9, "Si": 0.01, "Hf": 0.01, "Ba": 0.08, "Cs": 0.0}, "lowest_empty_state_shares": {"O": 0.45, "Si": 0.04, "Hf": 0.46, "Ba": 0.05, "Cs": 0.01}, "threshold_shift_V": -0.319, "largest_force_left_eV_per_angstrom": 1.453, "dopants": {"Ba": {"effective_coordination_number": 4.35, "oxygen_bond_angstrom": 2.592, "share_of_its_oxygens_on_Si": 0.47, "share_of_its_oxygens_on_Hf": 0.47}, "Cs": {"effective_coordination_number": 7.5, "oxygen_bond_angstrom": 3.19, "share_of_its_oxygens_on_Si": 0.75, "share_of_its_oxygens_on_Hf": 0.25}}, "Si_O_Si_bridges": 45, "oxygens_on_one_Si": 6, "O_O_bonds": 0}, "structure_from_the_learned_potentials": {"cell_angstrom": [10.5, 10.5, 30.0], "elements": "O O Si O O O O O O O Si O O O Si Si O O Si Si O O Si Si O O Si O Si Si O Si Si Si Si Si O Si Si O Si O Si O O O O O Si O O O O O O Si O O O O O O O Si O O Si O O O O O O Hf Hf Hf O O O Hf O O O O O Hf O O O Hf Hf Hf O O O Hf O O O O O Hf O O O O O O O Hf O O O O Hf O Hf O O Hf Hf O O O Hf O O O O O Hf O Hf Hf Hf Hf O Hf O O O Hf O Hf O O O Ba Ba O Ba Cs O Ba O Cs O Ba Ba", "tags": "101000101101001011110110100000111000111111111010111100001000001000010111221122212111221111121222212112122121221211111212211122222221111211122221111111111111111", "positions_angstrom": [[8.503, 8.931, 10.089], [10.096, 2.97, 6.16], [1.298, 9.452, 11.288], [10.276, 7.886, 8.283], [8.275, 9.634, 7.64], [0.673, 5.413, 7.402], [8.31, 4.898, 10.466], [6.567, 9.819, 5.495], [1.136, 6.28, 9.835], [1.74, 0.201, 12.202], [7.968, 6.648, 6.509], [6.085, 8.462, 14.423], [10.433, 0.871, 7.705], [6.603, 4.826, 8.501], [6.255, 7.786, 12.982], [10.237, 1.318, 6.15], [4.265, 4.08, 12.993], [10.307, 1.831, 12.876], [8.778, 1.738, 12.321], [1.445, 5.072, 10.918], [8.426, 7.992, 5.653], [3.762, 2.086, 11.225], [5.022, 5.227, 12.074], [3.906, 7.888, 8.059], [3.929, 6.267, 11.431], [9.047, 0.356, 5.526], [1.273, 0.52, 8.536], [5.052, 3.951, 6.679], [8.095, 9.594, 6.027], [8.754, 8.41, 8.592], [5.818, 4.38, 10.962], [3.984, 7.846, 11.088], [3.139, 2.687, 9.851], [2.573, 0.771, 5.996], [4.541, 2.48, 7.13], [5.128, 10.182, 6.16], [2.499, 8.403, 11.496], [1.184, 1.179, 13.394], [8.794, 9.1, 11.671], [7.874, 8.087, 12.569], [6.789, 5.385, 10.041], [5.094, 8.553, 12.065], [3.831, 2.464, 12.834], [2.65, 4.183, 10.174], [1.482, 5.532, 12.426], [2.347, 10.496, 7.431], [7.896, 2.618, 13.265], [4.578, 6.407, 7.91], [9.316, 3.677, 10.136], [0.17, 4.018, 10.918], [6.428, 6.848, 10.46], [8.777, 2.254, 10.73], [7.896, 7.128, 8.078], [5.435, 1.147, 6.842], [3.135, 2.264, 6.334], [9.962, 4.317, 7.122], [8.416, 0.103, 12.187], [4.354, 2.448, 8.737], [2.32, 7.533, 7.82], [6.473, 6.124, 6.152], [8.878, 5.3, 6.399], [1.109, 0.936, 5.315], [4.148, 8.412, 9.568], [0.96, 6.769, 8.296], [9.624, 3.639, 8.569], [4.681, 8.892, 7.045], [5.628, 5.337, 7.303], [1.873, 1.84, 9.269], [3.78, 10.468, 5.236], [10.388, 8.834, 11.876], [4.746, 1.46, 13.633], [1.064, 9.931, 9.737], [5.841, 5.672, 22.753], [7.096, 2.17, 24.335], [8.73, 4.172, 19.262], [5.671, 2.192, 20.629], [8.564, 5.674, 22.94], [5.842, 2.17, 22.753], [5.804, 0.421, 24.709], [3.665, 7.411, 18.596], [5.802, 7.427, 24.709], [1.837, 3.702, 20.199], [2.739, 3.764, 17.133], [7.704, 8.874, 19.681], [0.549, 3.922, 24.701], [9.68, 7.422, 23.228], [4.899, 9.242, 18.874], [9.992, 7.431, 21.023], [6.995, 0.757, 20.097], [3.447, 0.259, 18.966], [8.797, 0.242, 19.247], [7.098, 9.169, 24.335], [4.865, 5.577, 18.83], [3.316, 2.173, 22.949], [5.844, 9.167, 22.751], [9.679, 3.922, 23.227], [0.55, 0.422, 24.702], [7.0, 3.653, 20.258], [8.566, 9.171, 22.941], [4.597, 3.99, 21.101], [2.008, 7.41, 21.147], [4.428, 7.425, 23.239], [9.717, 2.18, 19.237], [8.246, 7.42, 24.758], [2.991, 3.922, 24.761], [7.62, 6.033, 19.611], [5.803, 3.924, 24.71], [3.228, 7.556, 16.752], [8.243, 3.922, 24.753], [1.841, 9.171, 24.334], [8.492, 3.83, 17.447], [0.549, 7.422, 24.702], [2.365, 8.916, 19.091], [8.777, 0.358, 17.326], [5.928, 5.538, 20.548], [4.365, 2.188, 19.083], [0.583, 2.173, 20.692], [0.592, 5.666, 22.745], [9.951, 3.977, 21.146], [1.842, 5.67, 24.333], [7.098, 5.672, 24.334], [5.134, 7.429, 20.93], [4.638, 0.356, 21.096], [10.233, 9.192, 19.098], [9.679, 0.423, 23.229], [3.314, 9.175, 22.949], [2.99, 0.423, 24.764], [3.314, 5.674, 22.947], [0.589, 2.17, 22.747], [8.245, 0.421, 24.756], [4.43, 0.423, 23.24], [9.932, 0.37, 21.137], [9.016, 7.423, 19.004], [0.998, 9.062, 20.687], [5.981, 9.303, 20.564], [4.43, 3.924, 23.238], [10.165, 5.681, 19.062], [3.339, 4.104, 18.88], [9.105, 7.72, 17.092], [0.591, 9.167, 22.747], [8.562, 2.171, 22.94], [1.843, 2.172, 24.333], [2.988, 7.422, 24.762], [0.961, 5.759, 20.629], [1.866, 0.643, 20.221], [0.314, 4.535, 15.139], [2.94, 0.363, 17.145], [8.218, 9.33, 15.453], [0.252, 2.659, 16.617], [5.94, 6.156, 13.099], [9.443, 5.011, 13.353], [6.108, 0.478, 10.116], [1.027, 0.348, 14.751], [3.908, 9.936, 14.843], [2.297, 2.394, 13.456], [6.31, 3.048, 15.78], [2.357, 5.946, 19.084], [0.991, 9.095, 16.847], [2.526, 5.276, 14.934]]}, "structure_after_r2SCAN": {"cell_angstrom": [10.5, 10.5, 30.0], "elements": "O O Si O O O O O O O Si O O O Si Si O O Si Si O O Si Si O O Si O Si Si O Si Si Si Si Si O Si Si O Si O Si O O O O O Si O O O O O O Si O O O O O O O Si O O Si O O O O O O Hf Hf Hf O O O Hf O O O O O Hf O O O Hf Hf Hf O O O Hf O O O O O Hf O O O O O O O Hf O O O O Hf O Hf O O Hf Hf O O O Hf O O O O O Hf O Hf Hf Hf Hf O Hf O O O Hf O Hf O O O Ba Ba O Ba Cs O Ba O Cs O Ba Ba", "tags": "101000101101001011110110100000111000111111111010111100001000001000010111221122212111221111121222212112122121221211111212211122222221111211122221111111111111111", "positions_angstrom": [[8.546, 8.95, 10.07], [10.096, 2.97, 6.16], [1.462, 9.35, 11.293], [10.276, 7.886, 8.283], [8.275, 9.634, 7.64], [0.673, 5.413, 7.402], [8.392, 5.141, 10.365], [6.567, 9.819, 5.495], [1.104, 6.308, 9.828], [2.107, -0.134, 12.423], [7.968, 6.648, 6.509], [6.31, 8.596, 14.388], [10.433, 0.871, 7.705], [6.603, 4.826, 8.501], [6.381, 7.832, 13.0], [10.237, 1.318, 6.15], [4.345, 4.091, 12.997], [10.747, 1.6, 12.029], [9.1, 1.734, 12.197], [1.457, 5.103, 10.883], [8.426, 7.992, 5.653], [3.717, 2.154, 11.187], [5.153, 5.226, 12.114], [3.906, 7.888, 8.059], [4.044, 6.204, 11.442], [9.047, 0.356, 5.526], [1.273, 0.52, 8.536], [5.052, 3.951, 6.679], [8.095, 9.594, 6.027], [8.754, 8.41, 8.592], [6.017, 4.393, 11.04], [4.146, 7.767, 11.035], [3.107, 2.723, 9.804], [2.573, 0.771, 5.996], [4.541, 2.48, 7.13], [5.128, 10.182, 6.16], [2.588, 8.214, 11.348], [1.29, 1.101, 13.199], [8.915, 9.106, 11.628], [7.97, 8.086, 12.48], [6.815, 5.455, 10.01], [5.148, 8.528, 12.103], [3.949, 2.476, 12.787], [2.629, 4.232, 10.076], [1.572, 5.583, 12.367], [2.347, 10.496, 7.431], [8.644, 2.442, 13.563], [4.578, 6.407, 7.91], [9.299, 3.82, 10.129], [0.153, 4.094, 10.924], [6.318, 6.894, 10.387], [8.607, 2.477, 10.768], [7.896, 7.128, 8.078], [5.435, 1.147, 6.842], [3.135, 2.264, 6.334], [9.962, 4.317, 7.122], [8.55, 0.132, 12.082], [4.354, 2.448, 8.737], [2.32, 7.533, 7.82], [6.473, 6.124, 6.152], [8.878, 5.3, 6.399], [1.109, 0.936, 5.315], [4.249, 8.414, 9.54], [0.96, 6.769, 8.296], [9.624, 3.639, 8.569], [4.681, 8.892, 7.045], [5.628, 5.337, 7.303], [1.852, 1.878, 9.217], [3.78, 10.468, 5.236], [10.499, 8.812, 11.848], [5.052, 1.525, 13.385], [1.159, 9.98, 9.797], [5.96, 6.247, 22.244], [7.214, 2.745, 23.826], [8.865, 4.748, 18.691], [5.782, 2.745, 20.137], [8.683, 6.249, 22.431], [5.96, 2.746, 22.244], [5.922, 0.996, 24.201], [3.85, 7.94, 18.261], [5.921, 8.002, 24.2], [1.962, 4.272, 19.78], [2.872, 4.145, 16.769], [7.799, 9.439, 19.205], [0.668, 4.498, 24.192], [9.799, 7.998, 22.719], [5.023, 9.85, 18.356], [10.093, 8.033, 20.499], [7.125, 1.291, 19.767], [3.519, 0.81, 18.425], [8.855, 0.806, 18.801], [7.216, 9.744, 23.826], [5.003, 6.092, 18.354], [3.435, 2.748, 22.44], [5.963, 9.743, 22.242], [9.797, 4.498, 22.718], [0.668, 0.997, 24.193], [7.096, 4.189, 19.638], [8.684, 9.747, 22.432], [4.724, 4.542, 20.598], [2.1, 7.98, 20.642], [4.547, 8.0, 22.73], [9.832, 2.75, 18.722], [8.364, 7.996, 24.249], [3.109, 4.498, 24.252], [7.746, 6.589, 19.094], [5.921, 4.5, 24.201], [3.482, 8.038, 16.379], [8.362, 4.498, 24.244], [1.959, 9.746, 23.826], [8.584, 4.419, 16.888], [0.667, 7.998, 24.193], [2.5, 9.456, 18.639], [8.474, 1.081, 16.954], [6.084, 6.074, 20.042], [4.514, 2.706, 18.576], [0.679, 2.755, 20.192], [0.71, 6.242, 22.236], [10.05, 4.56, 20.63], [1.961, 6.245, 23.824], [7.216, 6.248, 23.826], [5.216, 7.984, 20.349], [4.717, 0.924, 20.598], [10.333, 9.806, 18.56], [9.798, 0.998, 22.72], [3.432, 9.75, 22.44], [3.108, 0.998, 24.255], [3.433, 6.249, 22.438], [0.707, 2.746, 22.238], [8.364, 0.996, 24.247], [4.548, 0.998, 22.731], [10.057, 0.949, 20.646], [9.099, 8.009, 18.49], [1.084, 9.645, 20.174], [6.075, 9.894, 20.067], [4.549, 4.5, 22.729], [10.291, 6.286, 18.529], [3.474, 4.635, 18.473], [9.195, 8.36, 16.593], [0.709, 9.743, 22.238], [8.68, 2.747, 22.432], [1.961, 2.747, 23.824], [3.107, 7.998, 24.253], [1.057, 6.323, 20.116], [1.95, 1.241, 19.663], [0.535, 4.962, 14.995], [2.992, 0.819, 16.609], [8.368, 10.175, 14.948], [0.387, 2.926, 16.197], [6.054, 6.197, 13.123], [9.472, 5.253, 13.402], [6.1, 0.528, 10.23], [0.55, 0.576, 14.534], [4.165, 9.996, 14.612], [2.464, 2.223, 13.496], [6.327, 3.131, 15.807], [2.494, 6.482, 18.61], [1.125, 9.293, 16.392], [2.722, 5.71, 14.745]]}, "run_times": ["melt and quench of 2 cells with the learned potential PET-MAD, 64 runs (159 atoms): 1,975 to 6,452 s each on 4 vCPUs (AMD EPYC, Intel Xeon).", "r²SCAN relaxation, 127 runs (159 atoms): 155 to 1,009 s each on 16 vCPUs (AMD EPYC, Intel Xeon).", "HSE06 single point, 4 runs (159 atoms): 439 to 896 s each on 16 vCPUs (AMD EPYC, Intel Xeon).", "r²SCAN relaxation (159 atoms): 468 s on 16 vCPUs (AMD EPYC)."]}